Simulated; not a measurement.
{"formula": "ThFeH6", "space_group": "R-3m", "property": "lattice thermal conductivity", "of": {"temperature_K": 300}, "method": {"name": "harmonic phonons by finite displacements in r²SCAN", "program": "Our DFT code for the forces and phonopy 4.13 for the interpolation, with our own scripts for the force constants and sums", "known_error": "In our tests of r²SCAN, 11 of 136 crystals with a measured structure had an imaginary mode, and in 7 crystals whose lowest mode was at 20i to 73i cm⁻¹, VASP's lay within 9 cm⁻¹ of it."}, "notes": ["Wavevectors q are in the reciprocal axes of the conventional cell.", "The vibrations are calculated without spin–orbit coupling, which can shift them with such heavy atoms.", "The remaining notes are on the crystal's structure and ground state.", "The gap in r²SCAN is typically 20 to 30% too narrow, by our tests."], "caution": "Some of these results are doubtful; see the notes after them.", "values": {"conductivity_W_per_m_K": null}, "structure": {"cell": {"a": 4.402, "c": 11.077}, "sites": [["Th", "3a", 0, 0, 0], ["Fe", "3b", 0, 0, 0.5], ["H", "18h", 0.1618, 0.8382, 0.2417]], "relaxed_in": "r²SCAN", "starting_structure": "a calculated one from the Alexandria database"}, "ground_state": {"method": "r²SCAN", "program": "our DFT code", "energy_above_hull_meV_per_atom": 0, "magnetic_order": "none"}, "notes_on_the_results": {"notes": ["No conductivity was calculated, since the Boltzmann equation needs every phonon to be real.", "There are imaginary modes at 1 of the 8 wavevectors that were calculated. The lowest calculated mode is 81i cm⁻¹ at q = (0, 0, 3/2). It has 81% of its kinetic energy on Th and 19% on H, and moves the atoms mostly perpendicular to c. H moves furthest. So the crystal would distort at 0 K, unless zero-point motion prevents it. Heat can make such a structure stable, which harmonic phonons can't show."]}, "run_times": {"this_property": ["Our DFT code, r²SCAN single point, 9 runs (8 atoms, 8×8×8 k-mesh): 9 to 33 s each on 4 vCPUs (Intel Xeon), summing to 3.8 min.", "Our DFT code, r²SCAN single point, 46 runs: from 6 s (16 atoms, 256 k-points) to 64 s (32 atoms, 128 k-points) on 16 vCPUs, summing to 17 min.", "Our DFT code, r²SCAN DFPT permittivity and Born charges with their ground state (8 atoms, 6×6×6 k-mesh, further k-points of its own for the field's response): 14 s on 4 vCPUs (Intel Xeon).", "phonopy, phonon spectrum and thermal properties from given force constants (8 atoms): 4 s on 4 vCPUs (Intel Xeon).", "phonopy, phonon density of states from given force constants (8 atoms): 2 s on 4 vCPUs (Intel Xeon).", "Together these used 4.9 vCPU-hours."]}}